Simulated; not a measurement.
{"formula": "Sc6IrAg5", "space_group": "Cmmm", "property": "orbital make-up of the electronic states", "method": {"name": "r²SCAN, with Löwdin's projections of the states", "program": "our DFT code", "known_error": "In our tests on 61 crystals, our DFT code and VASP agreed within 0.05 eV on a centre and 1 point on a share nine times in ten, but another choice of orbitals often changes a share by 10 to 60% of itself, and typically moves a centre by 0.1 eV, or by 0.3 for an early metal's d and 0.7 for a metal's p."}, "notes": ["Our DFT code projects the states on free atoms' orbitals, made orthogonal by Löwdin's method, and our own script averages over energy, so counts and shares are approximate.", "A shell's centre is the mean energy of the middle 80% of its filled states, over all its element's atoms, and its marks are the means around their 10% and 90% points. Its count includes its share of the bonds, so a formally empty shell has one too.", "Energies are from the Fermi level, and states are counted down to −12 eV, or −17 for Sc 3d. A shell may have gaps between its marks, so its centre is a mean and needn't be a level. Weight in a distant band can pull a mark far out, and the centre too.", "Densities of states are of both spins, and are converged to about 5%, except beside narrow peaks and in dips. Those at the Fermi level are averaged over about 0.1 eV, so beside a steep edge they take in its tail.", "The rest of the states lies in shells that aren't named, such as most elements' outer s, or in no orbital, as between the atoms. Most metals' empty p shells aren't projected on, so their neighbours' counts and shares take in part of that weight.", "The d shell of Sc is wide enough to take in part of the neighbours' states, so its weight in the filled states and at the Fermi level can be too high.", "These states are calculated without spin–orbit coupling, which would split Ir 5d."], "structure": {"cell": {"a": 4.77, "b": 14.351, "c": 6.771}, "sites": [["Sc", "4k", 0, 0, 0.2343], ["Sc", "8n", 0, 0.3413, 0.2428], ["Ir", "2b", 0.5, 0, 0], ["Ag", "2c", 0.5, 0, 0.5], ["Ag", "4i", 0, 0.1738, 0], ["Ag", "4j", 0, 0.1678, 0.5]], "relaxed_in": "r²SCAN", "starting_structure": "a calculated one from the Alexandria database"}, "values": {"filled_shells": {"Sc 3d": {"electrons_per_atom": 1.9, "centre_eV": -1.97, "lower_mark_eV": -5.3, "upper_mark_eV": -0.2}, "Ir 5d": {"electrons_per_atom": 8.1, "centre_eV": -2.89, "lower_mark_eV": -3.8, "upper_mark_eV": -1.9}, "Ag 4d": {"electrons_per_atom": 9.7, "centre_eV": -5.38, "lower_mark_eV": -5.9, "upper_mark_eV": -4.6}}, "states_at_the_fermi_level_per_eV_per_atom": 0.68, "mean_states_per_eV_per_atom_in_ranges_from_the_fermi_level": {"−1.5 to 0 eV": 0.53, "−0.3 to 0 eV": 0.69, "0 to 0.3 eV": 0.68, "0 to 1.5 eV": 1.02}, "shares_at_the_fermi_level_percent": {"Sc 3d": 63, "Ag 4d": 5, "Ir 5d": 3, "the rest": 30}, "states_at_the_fermi_level_per_eV_per_atom_of_its_element": {"Sc 3d": 0.85, "Ir 5d": 0.21, "Ag 4d": 0.074}}, "ground_state": {"method": "r²SCAN", "program": "our DFT code", "energy_above_hull_meV_per_atom": 8, "magnetic_order": "none"}, "notes_on_the_results": {"notes": ["Within 1.5 eV of the Fermi level the density of states, per eV and atom and averaged over about 0.1 eV, is highest (1.82) at +1.45 eV. Within 1.5 eV of the Fermi level it is lowest (0.24) at −1.35 eV."]}, "run_times": {"this_property": ["Our DFT code, r²SCAN single point with density of states (12 atoms, 384 k-points, 2,250-point k-mesh for the density of states): 53 s on 16 vCPUs (AMD EPYC)."]}}